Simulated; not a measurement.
{"formula": "Y2H2TeSe", "space_group": "P-3m1", "property": "electric field gradients and quadrupole couplings", "method": {"name": "r²SCAN", "program": "dft", "known_error": "In our tests on 74 crystals, 83 quadrupole couplings of various elements lay typically 10% from the measured ones, and within 25% four times in five, though small ones can be far off."}, "notes": ["The gradients are for atoms at rest. Vzz is the tensor's principal value of largest size. A coupling is the size of eQVzz/h, for the isotope's tabulated quadrupole moment Q (Stone, IAEA, INDC(NDS)-0833, 2021).", "Spin–orbit coupling is left out, which can move the gradients at and beside Te. In our tests it moved some heavy elements' by next to nothing, and Bi's in Bi₂Se₃ by over half.", "Our tests had no ²H.", "The remaining notes are on the crystal's structure and ground state.", "The gap in r²SCAN is typically 20 to 30% too narrow, by our tests.", "With spin–orbit coupling a gap in r²SCAN is usually too narrow, so it needn't be nearer the real one than the gap without."], "structure": {"cell": {"a": 3.919, "c": 8.211}, "sites": [["Y", "2d", "1/3", "2/3", 0.265], ["H", "2d", "1/3", "2/3", 0.7414], ["Te", "1a", 0, 0, 0], ["Se", "1b", 0, 0, 0.5]], "relaxed_in": "r²SCAN", "starting_structure": "a calculated one from the Alexandria database"}, "values": {"sites": {"Y": {"Vzz_1e21_V_per_m2": 3.89, "asymmetry": 0.0}, "H": {"Vzz_1e21_V_per_m2": -0.41, "asymmetry": 0.0, "Vzz_axis": "along c", "isotope": "2H", "quadrupole_coupling_size_MHz": 0.029, "highest_NQR_line_MHz": 0.021}, "Te": {"Vzz_1e21_V_per_m2": 12.8, "asymmetry": 0.0}, "Se": {"Vzz_1e21_V_per_m2": 4.53, "asymmetry": 0.0}}}, "ground_state": {"method": "r²SCAN", "program": "dft", "energy_above_hull_meV_per_atom": 39, "magnetic_order": "none"}, "run_times": {"this_property": ["r²SCAN single point with electric field gradients (6 atoms, 450 k-points): 9 s on 4 vCPUs (Intel Xeon)."]}}